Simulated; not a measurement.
{"material": "amorphous SiO₂/largely crystalline HfO₂ with an oxide layer of 50% Ba and 50% V", "family": "dipole layers between amorphous silica and largely crystalline hafnia", "design": {"dopant": "Ba", "codopant": "V", "share": 50}, "added_cations_1e14_per_cm2": {"Ba": 3.63, "V": 3.63}, "method": "Learned potentials made this structure. NEP89 quenched the two films, and PET-MAD relaxed them, and then, with every mass set to 25 u, melted the middle of the stack at 5000 K, held it at 3200 K for 4.5 ps, cooled it to 1400 K in 9 ps and then to 100 K, and relaxed it. r²SCAN at 500 eV (PAW, Γ point, dipole correction) then relaxed it for up to 12 steps, towards 0.12 eV/Å. Atoms tagged 0 stayed where the potentials put them, and those tagged 2 moved as one body. The undoped stacks' and crystalline oxides' values were calculated beforehand in the DFT code, with the same PAW files. A threshold shift is the vacuum step of a blank, which is the same stack with a layer of HfO₂, less this stack's.", "check_against_measurements": "This method missed its check: for six elements, differences between mean shifts were 0.32 V off, where 0.25 was allowed and predicting no change gives 0.44. That supports a large change's direction, and not its size. The other quantities are unchecked. No measured shift was compared for Ba. No measured shift was compared for V.", "limits": "There is no silicon channel, gate metal or fixed charge, and the layer was put at the interface by hand. The potentials have no explicit long-range electrostatics. PET-MAD's energies favour large dipoles more than r²SCAN's do, so it probably exaggerates differences between layers. The slab's free faces can set its gap. The melt's height is fixed by an assumed volume for each oxide, which the added thickness mostly repeats.", "note": "This is one small glass. Its step scatters from glass to glass by 0.6 to 1.2 V, depending on the layer, so only the mean of many is a prediction. A state's shares are as the DFT code divides it among the atoms, and another division would give other shares.", "zero_of_the_shifts": "The blank only adds HfO₂ to HfO₂, which should shift nothing, yet its vacuum step lies 0.26 ± 0.05 V from that of the stack with no layer, for an unknown cause. So the zero of these shifts is unsure by about that much, and those from the blank were mostly more negative than the measured ones.", "threshold_shift_of_all_cells_V": {"mean": -0.621, "standard_error": 0.083, "cells": 127, "mean_from_the_stack_with_no_layer": -0.362}, "r2SCAN": {"vacuum_step_hafnia_less_silica_eV": -0.05, "slab_gap_eV": 0.744, "highest_filled_state_shares": {"O": 0.95, "Si": 0.0, "Hf": 0.05, "V": 0.0, "Ba": 0.0}, "lowest_empty_state_shares": {"O": 0.25, "Si": 0.0, "Hf": 0.01, "V": 0.73, "Ba": 0.0}, "threshold_shift_V": -1.319, "largest_force_left_eV_per_angstrom": 0.036, "dopants": {"Ba": {"effective_coordination_number": 6.64, "oxygen_bond_angstrom": 2.769, "share_of_its_oxygens_on_Si": 0.42, "share_of_its_oxygens_on_Hf": 0.46}, "V": {"effective_coordination_number": 3.88, "oxygen_bond_angstrom": 1.712, "share_of_its_oxygens_on_Si": 0.27, "share_of_its_oxygens_on_Hf": 0.4}}, "Si_O_Si_bridges": 42, "oxygens_on_one_Si": 12, "O_O_bonds": 0}, "structure_from_the_learned_potentials": {"cell_angstrom": [10.5, 10.5, 30.0], "elements": "O O Si O O O O Si Si O O Si O O O Si O O Si Si Si O O Si O O O Si O O Si Si O O O O O Si Si O O O Si Si O O Si O O Si O O O O O O O O O Si O Si Si O O O O Si Si O O Si Hf O O O Hf Hf O O O Hf O Hf O Hf Hf O O Hf Hf O O O O Hf O O O O Hf Hf O Hf Hf O O O O O O O O O Hf Hf Hf Hf O O O O O Hf O O Hf O O O O Hf O O O Hf Hf O O O Hf O O O V Ba Ba Ba O O V V O O V O O Ba O O O O O O O O", "tags": "1000101110101100011011011111001100111011010100010001010111100101000010001122121211112122222221222112121221121122111212221221111111121222112212211111111111111111111111", "positions_angstrom": [[2.492, 2.759, 11.907], [0.514, 7.755, 8.126], [7.578, 5.099, 6.164], [5.448, 2.96, 7.519], [9.55, 9.144, 14.22], [6.96, 9.418, 5.947], [10.345, 2.568, 11.698], [9.984, 3.488, 12.969], [2.733, 0.488, 9.59], [1.35, 4.02, 5.58], [1.251, 0.459, 12.404], [0.034, 3.964, 6.564], [1.371, 1.316, 9.912], [2.894, 9.184, 13.469], [3.249, 5.728, 5.81], [6.077, 6.374, 8.418], [7.47, 6.648, 5.591], [9.933, 6.175, 9.994], [1.288, 1.846, 11.454], [3.808, 7.034, 6.574], [6.072, 2.499, 10.74], [6.439, 3.545, 11.951], [5.039, 7.69, 5.746], [4.389, 1.572, 17.274], [1.063, 6.293, 12.083], [3.365, 1.053, 18.407], [7.434, 2.232, 9.878], [5.329, 7.132, 11.382], [6.71, 7.757, 7.851], [0.316, 5.029, 7.756], [7.903, 0.776, 9.304], [2.315, 9.726, 12.098], [4.504, 6.445, 7.948], [2.979, 3.756, 7.651], [1.324, 1.602, 16.427], [3.334, 10.435, 11.0], [10.088, 6.784, 15.999], [4.164, 3.02, 8.476], [9.965, 6.209, 11.625], [5.85, 0.991, 11.482], [4.05, 3.232, 5.328], [1.973, 6.255, 9.589], [5.555, 2.891, 5.912], [8.397, 8.383, 13.331], [9.461, 0.794, 8.758], [3.743, 1.508, 8.884], [9.966, 0.881, 7.229], [7.82, 10.137, 10.45], [0.534, 10.145, 6.916], [2.902, 4.169, 6.06], [2.411, 9.718, 8.656], [6.018, 6.38, 10.067], [6.595, 4.036, 5.4], [5.855, 6.743, 12.875], [0.008, 2.388, 6.952], [7.317, 9.549, 12.881], [5.6, 8.741, 11.129], [3.716, 6.83, 11.431], [1.672, 8.526, 11.156], [0.559, 6.25, 8.767], [9.084, 4.483, 5.999], [6.56, 9.992, 11.457], [1.488, 8.949, 7.57], [4.934, 3.35, 9.924], [8.576, 0.774, 6.419], [6.12, 1.372, 5.737], [6.996, 5.216, 7.7], [7.029, 0.372, 6.673], [2.164, 6.985, 11.034], [2.605, 8.134, 6.684], [6.599, 0.377, 8.298], [6.583, 7.89, 6.227], [1.888, 9.075, 19.397], [3.135, 3.702, 18.882], [6.51, 5.506, 24.664], [1.591, 0.258, 22.858], [4.274, 3.606, 20.632], [2.702, 9.005, 23.14], [8.046, 0.311, 19.145], [9.368, 3.757, 22.66], [2.876, 5.923, 17.632], [1.829, 2.143, 19.271], [0.686, 0.334, 18.704], [9.585, 3.778, 20.526], [4.068, 2.008, 24.629], [7.421, 8.748, 19.028], [0.116, 0.255, 24.246], [4.121, 0.259, 22.664], [9.316, 2.008, 24.62], [2.705, 2.008, 23.149], [7.952, 5.506, 23.137], [9.315, 5.511, 24.616], [6.512, 9.001, 24.665], [8.258, 2.09, 21.01], [1.259, 2.006, 24.672], [5.367, 0.253, 24.249], [4.118, 3.755, 22.665], [3.01, 8.782, 17.578], [8.277, 8.832, 17.01], [6.837, 3.754, 22.858], [1.868, 5.406, 19.358], [5.365, 7.253, 24.243], [4.004, 2.95, 16.521], [5.366, 3.754, 24.25], [7.954, 2.005, 23.142], [5.539, 4.418, 19.144], [5.973, 1.718, 17.621], [1.588, 3.756, 22.859], [8.26, 3.739, 18.87], [5.588, 2.126, 20.537], [9.366, 7.255, 22.653], [6.838, 0.255, 22.855], [0.342, 9.35, 16.347], [5.994, 2.32, 14.327], [9.511, 0.327, 20.606], [0.113, 3.756, 24.248], [6.023, 6.403, 14.909], [2.702, 5.508, 23.143], [1.258, 5.509, 24.666], [9.37, 0.26, 22.658], [9.255, 1.262, 16.726], [4.116, 7.254, 22.659], [6.511, 2.002, 24.669], [4.425, 4.795, 17.266], [0.196, 1.981, 20.568], [0.583, 3.807, 18.825], [7.107, 5.688, 19.073], [0.165, 9.166, 20.574], [2.799, 2.226, 20.967], [1.061, 7.276, 19.246], [6.164, 7.328, 19.498], [0.113, 7.256, 24.24], [8.205, 8.921, 20.907], [1.585, 7.256, 22.848], [4.068, 9.004, 24.615], [7.952, 9.005, 23.135], [7.023, 2.111, 19.305], [9.038, 7.468, 12.169], [6.836, 7.255, 22.847], [1.26, 9.003, 24.665], [9.832, 7.253, 20.604], [9.317, 9.007, 24.61], [4.066, 5.509, 24.62], [0.245, 5.437, 20.762], [7.017, 3.363, 13.58], [9.765, 3.955, 16.385], [2.982, 2.096, 14.165], [7.145, 0.32, 15.467], [8.71, 7.12, 18.916], [4.329, 5.453, 15.294], [4.483, 9.228, 16.889], [0.226, 0.503, 16.953], [2.856, 9.081, 20.945], [4.995, 8.161, 15.67], [9.405, 8.272, 15.857], [4.377, 0.351, 16.11], [7.166, 4.762, 14.528], [2.308, 7.209, 14.93], [8.635, 2.687, 13.66], [8.146, 5.437, 20.908], [7.799, 7.619, 14.668], [9.377, 4.893, 12.366], [6.346, 5.764, 17.021], [0.497, 3.672, 14.178], [3.04, 5.328, 20.93], [5.736, 9.47, 17.965]]}, "structure_after_r2SCAN": {"cell_angstrom": [10.5, 10.5, 30.0], "elements": "O O Si O O O O Si Si O O Si O O O Si O O Si Si Si O O Si O O O Si O O Si Si O O O O O Si Si O O O Si Si O O Si O O Si O O O O O O O O O Si O Si Si O O O O Si Si O O Si Hf O O O Hf Hf O O O Hf O Hf O Hf Hf O O Hf Hf O O O O Hf O O O O Hf Hf O Hf Hf O O O O O O O O O Hf Hf Hf Hf O O O O O Hf O O Hf O O O O Hf O O O Hf Hf O O O Hf O O O V Ba Ba Ba O O V V O O V O O Ba O O O O O O O O", "tags": "1000101110101100011011011111001100111011010100010001010111100101000010001122121211112122222221222112121221121122111212221221111111121222112212211111111111111111111111", "positions_angstrom": [[2.32, 2.88, 11.69], [0.514, 7.755, 8.126], [7.578, 5.099, 6.164], [5.448, 2.96, 7.519], [9.578, 9.31, 14.01], [6.96, 9.418, 5.947], [10.192, 2.546, 11.553], [9.918, 3.47, 12.845], [2.704, 0.51, 9.561], [1.35, 4.02, 5.58], [1.18, 0.528, 12.299], [0.034, 3.964, 6.564], [1.311, 1.306, 9.794], [2.889, 9.366, 13.456], [3.249, 5.728, 5.81], [6.077, 6.374, 8.418], [7.47, 6.648, 5.591], [9.921, 6.168, 9.96], [1.163, 1.883, 11.314], [3.808, 7.034, 6.574], [6.095, 2.557, 10.679], [6.483, 3.659, 11.826], [5.039, 7.69, 5.746], [4.481, 1.799, 17.008], [1.041, 6.314, 12.049], [3.468, 1.278, 18.149], [7.442, 2.273, 9.807], [5.327, 7.199, 11.324], [6.71, 7.757, 7.851], [0.316, 5.029, 7.756], [7.905, 0.799, 9.284], [2.273, 9.81, 12.075], [4.504, 6.445, 7.948], [2.979, 3.756, 7.651], [1.483, 1.808, 16.155], [3.297, 10.51, 10.985], [10.218, 6.986, 15.838], [4.164, 3.02, 8.476], [9.95, 6.229, 11.586], [5.846, 1.06, 11.427], [4.05, 3.232, 5.328], [1.972, 6.282, 9.586], [5.555, 2.891, 5.912], [8.416, 8.466, 13.216], [9.461, 0.794, 8.758], [3.743, 1.508, 8.884], [9.966, 0.881, 7.229], [7.816, 10.177, 10.436], [0.534, 10.145, 6.916], [2.902, 4.169, 6.06], [2.411, 9.718, 8.656], [6.016, 6.399, 10.05], [6.595, 4.036, 5.4], [5.942, 6.847, 12.768], [0.008, 2.388, 6.952], [7.266, 9.584, 12.813], [5.552, 8.81, 11.026], [3.719, 6.87, 11.427], [1.678, 8.557, 11.171], [0.559, 6.25, 8.767], [9.084, 4.483, 5.999], [6.523, 10.041, 11.399], [1.488, 8.949, 7.57], [4.917, 3.386, 9.905], [8.576, 0.774, 6.419], [6.12, 1.372, 5.737], [6.996, 5.216, 7.7], [7.029, 0.372, 6.673], [2.161, 7.015, 11.034], [2.605, 8.134, 6.684], [6.599, 0.377, 8.298], [6.583, 7.89, 6.227], [1.999, 9.333, 19.132], [3.222, 3.95, 18.614], [6.615, 5.764, 24.396], [1.696, 0.516, 22.59], [4.356, 3.842, 20.385], [2.807, 9.263, 22.872], [8.119, 0.572, 18.878], [9.473, 4.014, 22.392], [2.962, 6.169, 17.381], [1.922, 2.39, 19.001], [0.793, 0.585, 18.408], [9.677, 4.03, 20.262], [4.172, 2.266, 24.36], [7.504, 8.998, 18.802], [0.22, 0.513, 23.977], [4.226, 0.517, 22.396], [9.421, 2.266, 24.352], [2.81, 2.266, 22.881], [8.057, 5.763, 22.868], [9.42, 5.769, 24.348], [6.616, 9.259, 24.397], [8.345, 2.352, 20.739], [1.364, 2.264, 24.404], [5.471, 0.51, 23.981], [4.223, 4.013, 22.397], [3.13, 9.001, 17.317], [8.425, 9.087, 16.8], [6.942, 4.012, 22.589], [1.942, 5.661, 19.112], [5.47, 7.511, 23.974], [4.051, 3.169, 16.273], [5.471, 4.012, 23.982], [8.058, 2.263, 22.874], [5.614, 4.682, 18.931], [6.064, 1.984, 17.346], [1.693, 4.014, 22.591], [8.339, 3.993, 18.601], [5.662, 2.361, 20.27], [9.47, 7.513, 22.385], [6.943, 0.512, 22.587], [0.488, 9.563, 16.059], [5.95, 2.52, 14.207], [9.589, 0.586, 20.349], [0.218, 4.014, 23.98], [6.101, 6.563, 14.804], [2.807, 5.766, 22.874], [1.362, 5.766, 24.398], [9.474, 0.518, 22.389], [9.403, 1.507, 16.459], [4.221, 7.511, 22.39], [6.615, 2.26, 24.4], [4.486, 4.987, 17.073], [0.282, 2.224, 20.281], [0.667, 4.059, 18.565], [7.188, 5.941, 18.867], [0.271, 9.446, 20.291], [2.884, 2.468, 20.691], [1.16, 7.534, 18.985], [6.242, 7.59, 19.251], [0.218, 7.513, 23.972], [8.317, 9.188, 20.65], [1.69, 7.514, 22.58], [4.173, 9.262, 24.347], [8.057, 9.263, 22.866], [7.103, 2.363, 19.054], [9.039, 7.507, 12.08], [6.941, 7.513, 22.579], [1.364, 9.261, 24.397], [9.95, 7.538, 20.349], [9.422, 9.264, 24.342], [4.171, 5.766, 24.352], [0.319, 5.701, 20.492], [7.011, 3.518, 13.474], [9.763, 4.23, 16.205], [3.009, 2.3, 13.933], [7.284, 0.545, 15.263], [8.79, 7.372, 18.682], [4.396, 5.632, 15.101], [4.591, 9.463, 16.618], [0.367, 0.731, 16.67], [2.963, 9.32, 20.664], [5.098, 8.364, 15.428], [9.546, 8.486, 15.673], [4.47, 0.579, 15.842], [7.258, 4.898, 14.426], [2.38, 7.385, 14.936], [8.564, 2.704, 13.56], [8.22, 5.663, 20.657], [7.912, 7.714, 14.58], [9.336, 4.909, 12.296], [6.416, 5.982, 16.821], [0.469, 3.628, 14.016], [3.125, 5.577, 20.658], [5.852, 9.718, 17.68]]}, "run_times": ["melt and quench of 2 cells with the learned potential PET-MAD, 64 runs (166 atoms): 2,913 to 5,235 s each on 4 vCPUs (AMD EPYC, Intel Xeon).", "r²SCAN relaxation, 128 runs (166 atoms): 122 to 1,188 s each on 16 vCPUs (AMD EPYC, Intel Xeon).", "HSE06 single point, 4 runs (166 atoms): 581 to 1,053 s each on 16 vCPUs (AMD EPYC)."]}